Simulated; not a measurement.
{"material": "amorphous In₄₇Sn₂₈Al₁₈Zn₇ oxide", "family": "amorphous oxide semiconductors", "design": {"base": "In", "second": "Sn", "second_percent": 28, "third": "Al", "third_percent": 18, "fourth": "Zn", "fourth_percent": 7}, "nominal_atomic_percent": {"Al": 6.91, "In": 18.04, "O": 61.61, "Sn": 10.75, "Zn": 2.69}, "method": "One cell of this glass, which learned potentials quenched from the melt and DFT then relaxed. One cell's values scatter about the glass's. Springs kept the hot anions from pairing. So fast a quench leaves more disorder than a real glass has, and the composition may really crystallise or unmix. VASP then calculated the cells in r²SCAN+rVV10 at one k-point, without spin. A cell counts as relaxed if no force is over 0.15 eV/Å. A learned potential proposes how the ions follow a strain or a field, and directions in which it slides are pinned. That can leave one cell's modulus a fifth too high. The moduli are Voigt's averages, an upper bound. Neighbours are counted within 1.32 times the cation's usual distance to its three nearest anions, and their means are over the cations. The mean bond length averages each kind of bond's median. The formation energy is from the elements' crystals and molecules, whose runs had their own cutoff and k-meshes, with no correction. The electrons' responses are plain r²SCAN's. ε∞ is from our DFT code, by perturbation theory on a 3×3×3 mesh, with the cells as VASP had relaxed them. The ions' part of κ is VASP's, with Born charges from a finite field at one k-point. The spectrum is VASP's, of independent electrons on a 3×3×3 mesh, with the empty bands raised by HSE06's shift. Tauc's line is fitted where α is 30,000 to 200,000 per cm, and no gap is given where it ends well below the cells' lowest transitions. The index is at 633 nm, from our DFT code's ε∞, with that spectrum's dispersion.", "check_against_measurements": {"summary": "Against measurements on dense films and bulk glasses of oxides and oxynitrides, this method's mean error, and its root-mean-square error in a change, were: density 1% low and 5% (45 cases); Young's modulus 18% low and 21% (29 cases); index 1% high and 3% (34 cases); dielectric constant κ 3% low and 37% (76 cases); Tauc gap 13% low and 23% (31 cases, and 1 with no value). Over amorphous materials of all sorts, they were 1% high and 2% for 50 bond lengths, and 1% high and 13% for 53 coordination numbers. No formation energy or thermal conductivity was compared. Those cases had ε∞ from VASP's finite field at one k-point, so the index and κ with our DFT code's ε∞ haven't been compared with measurements.", "properties": {"density": {"bar": "met", "least_change_taken_as_resolved": "12%"}, "Young's modulus": {"bar": "missed, with an error in a change of 21% (23% among films), against a bar of 11% and 64% for predicting no change", "least_change_taken_as_resolved": "26%"}, "refractive index": {"bar": "missed, with an error in a change of 4.1% among films, against a bar of 3.5% and 19% for predicting no change", "least_change_taken_as_resolved": "7%"}, "dielectric constant κ": {"bar": "missed, with an error in a change of 37% (45% among films), against a bar of 15% and 90% for predicting no change", "least_change_taken_as_resolved": "57%"}, "mean bond length": {"bar": "missed, with an error in a change of 2.7% among films, against a bar of 2% and 22% for predicting no change", "least_change_taken_as_resolved": "4%"}, "mean coordination number": {"bar": "missed, with an error in a change of 13% (15% among films), against a bar of 10% and 69% for predicting no change", "least_change_taken_as_resolved": "17%"}}}, "atoms_in_the_cell": {"Al": 7, "In": 19, "O": 64, "Sn": 11, "Zn": 3}, "density_g_per_cm3": 6.137, "youngs_modulus_gpa": 103.352, "mean_coordination": 5.4, "mean_bond_length_angstrom": 2.067, "formation_energy_ev_per_atom": -2.005, "static_dielectric_constant": 15.337, "refractive_index": 2.062, "bulk_modulus_gpa": 112.854, "shear_modulus_gpa": 38.353, "electronic_dielectric_constant": 4.066, "hse06_gap_between_levels_at_gamma_ev": 2.621, "failures": [], "structure_from_the_learned_potential": {"cubic_cell_side_angstrom": 10.994, "positions_angstrom": {"Al": [[8.203, 5.913, 1.181], [2.432, 7.303, 6.618], [9.705, 7.537, 10.137], [6.549, 0.709, 6.556], [1.618, 4.592, 0.264], [0.97, 6.458, 2.339], [2.6, 1.68, 0.361]], "In": [[6.242, 3.968, 3.306], [2.682, 10.583, 6.588], [0.657, 1.764, 8.836], [4.306, 6.749, 3.818], [8.774, 3.113, 6.08], [4.588, 0.058, 9.458], [7.965, 5.938, 8.082], [9.595, 8.655, 2.466], [9.684, 0.986, 0.478], [4.932, 4.952, 0.398], [5.388, 8.649, 6.766], [6.125, 7.647, 10.037], [8.47, 9.98, 8.614], [0.711, 9.742, 0.241], [3.795, 0.514, 3.608], [8.391, 1.022, 3.49], [4.278, 9.217, 1.198], [0.754, 4.263, 6.242], [10.284, 7.432, 6.054]], "O": [[1.052, 0.848, 10.907], [0.638, 8.291, 2.031], [6.775, 0.449, 4.853], [4.547, 2.692, 3.909], [2.352, 1.692, 2.347], [5.077, 3.932, 9.51], [4.062, 9.95, 7.886], [5.675, 9.582, 10.627], [5.189, 1.852, 7.075], [3.985, 4.435, 7.037], [8.18, 7.96, 9.234], [6.979, 4.273, 6.976], [6.255, 1.343, 9.837], [2.695, 9.203, 10.808], [2.467, 5.202, 9.715], [2.944, 1.804, 9.468], [3.001, 3.467, 0.658], [6.713, 10.229, 7.549], [1.01, 10.846, 4.378], [9.069, 7.43, 0.819], [10.306, 3.916, 4.844], [10.527, 10.596, 1.853], [9.723, 9.255, 7.036], [7.831, 5.511, 2.875], [2.208, 7.006, 3.571], [1.096, 4.483, 2.177], [4.261, 6.98, 10.907], [2.386, 3.981, 4.779], [9.767, 5.951, 9.295], [2.882, 9.867, 2.671], [9.56, 1.091, 5.249], [10.227, 3.595, 7.652], [1.563, 6.309, 0.674], [2.925, 1.186, 5.374], [5.486, 10.979, 2.454], [7.851, 1.126, 1.44], [1.803, 8.815, 5.855], [6.733, 6.059, 0.267], [0.375, 8.085, 9.962], [4.553, 9.936, 5.081], [0.806, 0.229, 7.375], [6.79, 8.183, 5.204], [4.034, 7.129, 5.886], [7.957, 3.053, 4.022], [0.607, 3.535, 10.307], [10.486, 8.78, 4.491], [9.642, 1.933, 9.662], [9.304, 4.534, 0.868], [10.371, 6.21, 3.087], [5.86, 3.234, 1.372], [7.789, 1.701, 7.359], [5.347, 8.185, 2.709], [4.21, 5.104, 2.453], [1.936, 2.957, 7.394], [9.605, 10.15, 10.289], [5.778, 5.464, 4.695], [2.869, 7.57, 8.231], [8.098, 9.849, 3.139], [4.09, 0.683, 0.462], [6.031, 6.952, 7.99], [7.78, 4.187, 9.455], [8.726, 6.178, 6.138], [10.119, 2.223, 2.42], [0.983, 6.309, 6.437]], "Sn": [[1.52, 8.936, 3.783], [3.772, 2.875, 5.837], [9.729, 3.979, 9.788], [2.845, 3.635, 2.843], [2.368, 7.31, 10.067], [5.998, 1.309, 0.893], [9.855, 4.217, 2.906], [10.619, 10.573, 5.838], [3.247, 3.696, 8.77], [6.566, 2.917, 8.5], [6.262, 9.63, 3.91]], "Zn": [[7.511, 6.461, 4.618], [0.554, 1.019, 2.902], [5.41, 5.619, 6.622]]}}, "structure_relaxed_by_dft": {"cubic_cell_side_angstrom": 10.983, "positions_angstrom": {"Al": [[8.198, 5.903, 1.176], [2.431, 7.294, 6.612], [9.697, 7.53, 10.119], [6.54, 0.705, 6.558], [1.611, 4.583, 0.267], [0.967, 6.449, 2.335], [2.603, 1.674, 0.36]], "In": [[6.241, 3.962, 3.308], [2.661, 10.568, 6.589], [0.648, 1.755, 8.826], [4.31, 6.752, 3.81], [8.767, 3.104, 6.077], [4.591, 0.075, 9.432], [7.953, 5.934, 8.076], [9.584, 8.654, 2.451], [9.682, 0.997, 0.483], [4.936, 4.946, 0.398], [5.375, 8.642, 6.763], [6.117, 7.646, 10.026], [8.453, 9.983, 8.611], [0.706, 9.738, 0.225], [3.791, 0.512, 3.612], [8.384, 1.022, 3.486], [4.272, 9.23, 1.189], [0.755, 4.258, 6.244], [10.271, 7.429, 6.061]], "O": [[1.056, 0.848, 10.886], [0.633, 8.279, 2.026], [6.776, 0.442, 4.859], [4.55, 2.688, 3.913], [2.365, 1.694, 2.335], [5.072, 3.922, 9.502], [4.05, 9.942, 7.88], [5.683, 9.585, 10.608], [5.183, 1.846, 7.079], [3.985, 4.423, 7.033], [8.175, 7.956, 9.221], [6.978, 4.262, 6.969], [6.257, 1.349, 9.833], [2.692, 9.2, 10.785], [2.43, 5.193, 9.688], [2.955, 1.801, 9.459], [3.002, 3.468, 0.648], [6.69, 10.216, 7.554], [1.012, 10.839, 4.383], [9.065, 7.417, 0.811], [10.307, 3.899, 4.842], [10.526, 10.591, 1.857], [9.704, 9.254, 7.038], [7.821, 5.502, 2.868], [2.208, 6.996, 3.564], [1.098, 4.476, 2.174], [4.254, 6.966, 10.892], [2.376, 3.966, 4.775], [9.761, 5.942, 9.288], [2.872, 9.863, 2.663], [9.54, 1.095, 5.254], [10.22, 3.591, 7.653], [1.557, 6.3, 0.669], [2.916, 1.183, 5.377], [5.484, 10.973, 2.45], [7.849, 1.142, 1.436], [1.797, 8.798, 5.849], [6.731, 6.053, 0.256], [0.377, 8.075, 9.941], [4.549, 9.924, 5.074], [0.788, 0.228, 7.369], [6.787, 8.177, 5.201], [4.028, 7.124, 5.877], [7.955, 3.049, 4.021], [0.6, 3.514, 10.31], [10.463, 8.771, 4.488], [9.619, 1.932, 9.651], [9.299, 4.523, 0.865], [10.358, 6.195, 3.085], [5.841, 3.222, 1.378], [7.787, 1.689, 7.362], [5.339, 8.19, 2.698], [4.199, 5.108, 2.446], [1.933, 2.939, 7.384], [9.595, 10.153, 10.283], [5.771, 5.456, 4.688], [2.873, 7.56, 8.223], [8.088, 9.841, 3.12], [4.088, 0.673, 0.459], [6.023, 6.946, 7.985], [7.77, 4.182, 9.46], [8.723, 6.164, 6.138], [10.121, 2.221, 2.415], [0.982, 6.303, 6.435]], "Sn": [[1.514, 8.926, 3.773], [3.766, 2.867, 5.835], [9.719, 3.974, 9.776], [2.849, 3.638, 2.841], [2.365, 7.302, 10.055], [5.994, 1.304, 0.893], [9.848, 4.206, 2.909], [10.597, 10.562, 5.826], [3.24, 3.692, 8.763], [6.566, 2.917, 8.496], [6.262, 9.621, 3.904]], "Zn": [[7.51, 6.45, 4.615], [0.574, 1.022, 2.896], [5.394, 5.623, 6.613]]}}, "run_times": ["r²SCAN response to a field in our DFT code, 4 runs (99 to 104 atoms): 25 to 33 s each on one H100."]}